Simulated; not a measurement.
{"formula": "KCaSbI6", "space_group": "P312", "property": "Bader charges", "method": {"name": "r²SCAN+rVV10, with Bader's analysis of the density", "program": "our DFT code", "known_error": "In our tests on over 100 crystals, our DFT code's and VASP's mean charges of an element differed by 0.01 e in the median, and by about 0.3 e at most, in perchlorates, where our DFT code's match a calculation with all the electrons."}, "notes": ["A Bader charge is not an oxidation state: in a salt it's usually smaller, and in an alloy it also counts how the atoms share the space.", "Our own script averages the atoms' charges, and gives any maximum of the density on a bond between two like atoms of a non-metal or metalloid to those atoms.", "The values leave out spin–orbit coupling.", "The remaining notes are on the crystal's structure and ground state.", "The gap of a halide in r²SCAN+rVV10 is typically 25 to 35% too narrow, by our tests.", "With spin–orbit coupling a gap in r²SCAN+rVV10 is usually too narrow, so it needn't be nearer the real one than the gap without."], "structure": {"cell": {"a": 7.86, "c": 7.392}, "sites": [["K", "1a", 0, 0, 0], ["Ca", "1d", "1/3", "2/3", 0.5], ["Sb", "1f", "2/3", "1/3", 0.5], ["I", "6l", 0.3688, 0.0078, 0.7404]], "relaxed_in": "r²SCAN+rVV10", "starting_structure": "a calculated one from the Alexandria database"}, "values": {"mean_charges_e": {"K": 0.84, "Ca": 1.52, "Sb": 1.1, "I": -0.58}, "mean_basin_volumes_Å3": {"K": 22.9, "Ca": 14.5, "Sb": 23.1, "I": 54.5}}, "ground_state": {"method": "r²SCAN+rVV10", "program": "our DFT code", "energy_above_hull_meV_per_atom": 33, "magnetic_order": "none"}, "notes_on_the_results": {"notes": ["The basins leave out 2% of the cell, where the density is under 0.001 electrons per bohr³."]}, "run_times": {"this_property": ["Our DFT code, r²SCAN+rVV10 single point with Bader charges (9 atoms, 5×5×5 k-mesh): 55 s on 4 vCPUs (Intel Xeon)."]}}